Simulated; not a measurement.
{"film": "amorphous In–Ga–Zn oxide (In:Ga:Zn = 3:2:1)", "defect": "none", "method": "Plane-wave PAW DFT in VASP 6.6.1, with the potentials In_d, Ga_d_GW, Zn, O and H, at 450 eV, in a periodic amorphous cell of about 72 metal atoms, made self-consistent at the one k-point (¼, ¼, ¼). Each run begins with a rough one in PBEsol, which in a charged cell gives a BRMIX warning, as it starts from neutral atoms. Every run is a single point at a structure that r²SCAN relaxed in our DFT code, in a cell that a learned potential had quenched. The O K edge is the absorption of X-rays by one O's 1s electron, in the dipole approximation, as the mean of three polarisations. The cell is made self-consistent, without spin, with a whole 1s electron or half of one taken from that O and from the cell, in the meta-GGA r²SCAN or LAK. With that density held, the empty levels are found at four special k-points. A line's energy is its level, plus the cost in total energy of the whole hole in the same functional, plus one constant for each method, which puts crystalline ZnO's highest peak at 537.6 eV, the median of seven published spectra, which span 1.1 eV. Lines are Gaussians, 1 eV wide at half height, and there are no vibrations or excitations of a second electron. Everything is for 528 to 548 eV. The edge is where the cross-section first reaches 0.25 Mb, the mean energy is weighted by it, and a peak is a maximum that stands out by 3% of the highest. An initial-state shift is the depth of r²SCAN's 1s level with no hole, less the mean in the perfect cell. The O were drawn at random. In, Ga and Zn count as bonded to O within 2.65, 2.35 and 2.5 Å, and to H within 2.45, 2.2 and 2.25, and H to O within 1.3.", "film's_making": "The film is modelled by 8 cubic, periodic and stoichiometric cells of 174 atoms, with no surface and no hydrogen of their own. A learned potential cooled each from a melt, at 10 K/ps from 1,900 to 700 K, at no pressure. r²SCAN relaxed the cells to zero pressure, though a cube keeps a shear stress of about 1 GPa, and aged them: it put a vacancy (neutral, and +2) or a proton at each O, or a hydride beside each metal atom, relaxed, undid that and relaxed again, and kept any form that was over 0.04 eV lower with no O–O or metal–metal bond. A wider search can still find lower ones. A sputtered or ALD film isn't made so, and its structure may differ.", "known_errors": "At three sites in r²SCAN with a whole hole, a 3×3×3 mesh in place of the four k-points changed the cross-section by 1% on average, and moved the edge and peaks by at most 0.1 eV, though a faint peak can come or go. No larger cell was tried, and no second code has repeated a spectrum.", "lab_check": "Six measured peaks of crystalline β-Ga₂O₃, In₂O₃ and Mg(OH)₂ were compared with our nearest ones. On the scale that we had fixed beforehand, from the highest peaks of ZnO and MgO, r²SCAN's with a whole hole were 1.0 eV off on average, or 30% of the peaks' spacing, which misses our bar of 15%. That matched different peaks of MgO, so after seeing the spectra we set the scale here on ZnO alone. On it the miss is 0.5 eV (15%) with a whole hole in either functional, which is no fresh test. Half a hole does as well on the oxides, but gives no separate first peak in the hydroxide. The heights weren't checked, and we found no measured spectrum of a film like these or of a defect.", "series": "O K edges: perfect cells of amorphous In–Ga–Zn oxide (In:Ga:Zn = 3:2:1)", "cell": {"name": "cell 3", "atoms": "In36 Ga24 Zn12 O102", "side_Å": 12.99, "film's_density_g/cm³": 6.15}, "atoms": [{"O": "atom 133", "neighbours_(and_how_many_O_each_metal_has)": "In at 2.11 Å (6 O), In at 2.16 Å (6 O), Zn at 2.27 Å (5 O), In at 2.32 Å (6 O)", "initial-state_shift_in_r²SCAN_eV": -0.13, "cross-section_in_Mb_at_every_0.5_eV_from_528_eV": {"r²SCAN, whole hole": "0.00 0.00 0.00 0.00 0.02 0.06 0.15 0.34 0.64 1.00 1.12 0.94 0.79 0.70 0.67 0.53 0.41 0.47 0.53 0.58 0.70 0.78 0.77 0.74 0.69 0.67 0.64 0.55 0.45 0.39 0.36 0.31 0.26 0.23 0.22 0.22 0.23 0.25 0.28 0.28 0.26"}, "peaks_in_eV_(and_Mb)": {"r²SCAN, whole hole": "532.9 (1.13), 538.6 (0.78)", "r²SCAN, half a hole": "533.1 (1.23), 540.3 (0.92), 546.7 (0.32)", "LAK, whole hole": "532.8 (1.08), 538.7 (0.76)"}, "edge_eV": {"r²SCAN, whole hole": 531.29, "r²SCAN, half a hole": 531.16, "LAK, whole hole": 531.26}, "mean_energy_eV": {"r²SCAN, whole hole": 537.93, "r²SCAN, half a hole": 538.06, "LAK, whole hole": 537.93}}, {"O": "atom 85", "neighbours_(and_how_many_O_each_metal_has)": "Ga at 1.90 Å (4 O), Ga at 1.95 Å (5 O), In at 2.07 Å (6 O)", "initial-state_shift_in_r²SCAN_eV": -0.5, "cross-section_in_Mb_at_every_0.5_eV_from_528_eV": {"r²SCAN, whole hole": "0.00 0.00 0.00 0.00 0.00 0.02 0.05 0.12 0.25 0.44 0.66 0.81 0.88 0.78 0.61 0.52 0.57 0.65 0.68 0.81 0.95 0.90 0.78 0.74 0.75 0.71 0.63 0.59 0.52 0.43 0.43 0.52 0.52 0.47 0.46 0.42 0.36 0.33 0.30 0.30 0.32"}, "peaks_in_eV_(and_Mb)": {"r²SCAN, whole hole": "534.0 (0.88), 538.1 (0.96), 543.7 (0.54)", "r²SCAN, half a hole": "533.7 (0.87), 538.3 (0.98), 540.0 (0.97), 544.6 (0.64)", "LAK, whole hole": "533.9 (0.88), 538.1 (0.89), 543.7 (0.52)"}, "edge_eV": {"r²SCAN, whole hole": 531.99, "r²SCAN, half a hole": 531.99, "LAK, whole hole": 531.98}, "mean_energy_eV": {"r²SCAN, whole hole": 539.02, "r²SCAN, half a hole": 539.37, "LAK, whole hole": 539.01}}, {"O": "atom 170", "neighbours_(and_how_many_O_each_metal_has)": "Zn at 1.93 Å (4 O), Zn at 1.96 Å (5 O), Zn at 1.97 Å (4 O), In at 2.08 Å (5 O)", "initial-state_shift_in_r²SCAN_eV": 0.31, "cross-section_in_Mb_at_every_0.5_eV_from_528_eV": {"r²SCAN, whole hole": "0.00 0.00 0.00 0.00 0.00 0.01 0.04 0.09 0.16 0.26 0.45 0.68 0.84 0.98 1.01 1.03 1.04 0.92 0.81 0.71 0.64 0.65 0.72 0.76 0.71 0.62 0.51 0.43 0.42 0.40 0.37 0.37 0.38 0.36 0.32 0.30 0.31 0.34 0.36 0.34 0.31"}, "peaks_in_eV_(and_Mb)": {"r²SCAN, whole hole": "535.8 (1.05), 539.4 (0.76), 546.9 (0.36)", "r²SCAN, half a hole": "536.1 (1.13), 539.4 (0.98), 546.5 (0.41)", "LAK, whole hole": "535.8 (1.02), 539.4 (0.72), 546.9 (0.35)"}, "edge_eV": {"r²SCAN, whole hole": 532.44, "r²SCAN, half a hole": 532.27, "LAK, whole hole": 532.4}, "mean_energy_eV": {"r²SCAN, whole hole": 538.68, "r²SCAN, half a hole": 538.97, "LAK, whole hole": 538.62}}, {"O": "atom 121", "neighbours_(and_how_many_O_each_metal_has)": "Ga at 1.84 Å (4 O), Ga at 1.92 Å (5 O), In at 2.08 Å (6 O)", "initial-state_shift_in_r²SCAN_eV": -0.41, "cross-section_in_Mb_at_every_0.5_eV_from_528_eV": {"r²SCAN, whole hole": "0.00 0.00 0.00 0.00 0.00 0.02 0.05 0.11 0.21 0.36 0.60 0.83 0.92 0.82 0.65 0.69 0.79 0.80 0.74 0.72 0.78 0.83 0.77 0.69 0.58 0.53 0.58 0.65 0.65 0.59 0.53 0.49 0.45 0.38 0.33 0.30 0.28 0.28 0.30 0.33 0.34"}, "peaks_in_eV_(and_Mb)": {"r²SCAN, whole hole": "534.0 (0.92), 536.2 (0.81), 538.4 (0.83), 541.7 (0.66)", "r²SCAN, half a hole": "534.0 (0.93), 538.3 (1.01), 542.1 (0.89)", "LAK, whole hole": "534.0 (0.87), 535.9 (0.80), 538.3 (0.81), 541.8 (0.61)"}, "edge_eV": {"r²SCAN, whole hole": 532.17, "r²SCAN, half a hole": 532.2, "LAK, whole hole": 532.17}, "mean_energy_eV": {"r²SCAN, whole hole": 538.86, "r²SCAN, half a hole": 539.22, "LAK, whole hole": 538.86}}, {"O": "atom 108", "neighbours_(and_how_many_O_each_metal_has)": "Ga at 1.88 Å (4 O), Ga at 2.02 Å (5 O), In at 2.28 Å (6 O), In at 2.49 Å (6 O)", "initial-state_shift_in_r²SCAN_eV": 0.13, "cross-section_in_Mb_at_every_0.5_eV_from_528_eV": {"r²SCAN, whole hole": "0.00 0.00 0.00 0.00 0.00 0.01 0.03 0.09 0.23 0.51 0.82 1.10 1.35 1.21 0.84 0.75 0.81 0.74 0.61 0.56 0.58 0.60 0.58 0.60 0.62 0.57 0.50 0.42 0.38 0.32 0.29 0.28 0.26 0.23 0.23 0.26 0.32 0.34 0.32 0.33 0.39"}, "peaks_in_eV_(and_Mb)": {"r²SCAN, whole hole": "534.1 (1.37), 536.0 (0.81), 539.9 (0.62)", "r²SCAN, half a hole": "534.2 (1.44), 535.9 (1.04), 538.2 (0.78), 540.3 (0.80)", "LAK, whole hole": "534.1 (1.32), 540.0 (0.59)"}, "edge_eV": {"r²SCAN, whole hole": 532.05, "r²SCAN, half a hole": 532.11, "LAK, whole hole": 531.98}, "mean_energy_eV": {"r²SCAN, whole hole": 538.1, "r²SCAN, half a hole": 538.34, "LAK, whole hole": 538.06}}, {"O": "atom 74", "neighbours_(and_how_many_O_each_metal_has)": "Ga at 1.84 Å (4 O), Ga at 1.86 Å (4 O), Zn at 2.13 Å (4 O), In at 2.62 Å (6 O)", "initial-state_shift_in_r²SCAN_eV": 0.43, "cross-section_in_Mb_at_every_0.5_eV_from_528_eV": {"r²SCAN, whole hole": "0.00 0.00 0.00 0.00 0.00 0.00 0.01 0.04 0.11 0.26 0.54 0.77 0.78 0.77 0.94 1.12 1.16 1.19 1.07 0.89 0.83 0.80 0.71 0.60 0.50 0.44 0.43 0.44 0.39 0.33 0.28 0.28 0.31 0.35 0.37 0.41 0.45 0.44 0.40 0.37 0.35"}, "peaks_in_eV_(and_Mb)": {"r²SCAN, whole hole": "533.7 (0.80), 536.4 (1.19), 546.1 (0.46)", "r²SCAN, half a hole": "536.6 (1.30), 538.3 (1.16), 545.9 (0.53)", "LAK, whole hole": "536.3 (1.18), 546.1 (0.45)"}, "edge_eV": {"r²SCAN, whole hole": 532.47, "r²SCAN, half a hole": 532.45, "LAK, whole hole": 532.41}, "mean_energy_eV": {"r²SCAN, whole hole": 538.71, "r²SCAN, half a hole": 539.11, "LAK, whole hole": 538.7}}, {"O": "atom 148", "neighbours_(and_how_many_O_each_metal_has)": "Ga at 1.88 Å (4 O), Ga at 1.88 Å (4 O), Ga at 2.05 Å (5 O)", "initial-state_shift_in_r²SCAN_eV": 0.27, "cross-section_in_Mb_at_every_0.5_eV_from_528_eV": {"r²SCAN, whole hole": "0.00 0.00 0.00 0.00 0.00 0.00 0.01 0.03 0.10 0.24 0.45 0.73 0.93 0.88 0.84 0.87 0.87 0.86 0.91 0.93 0.97 0.97 0.95 0.86 0.68 0.62 0.58 0.47 0.36 0.31 0.30 0.29 0.29 0.30 0.31 0.32 0.33 0.34 0.34 0.36 0.38"}, "peaks_in_eV_(and_Mb)": {"r²SCAN, whole hole": "534.1 (0.93), 538.2 (0.98)", "r²SCAN, half a hole": "536.9 (1.04), 539.1 (1.22)", "LAK, whole hole": "534.1 (0.88), 535.5 (0.90), 538.1 (0.94)"}, "edge_eV": {"r²SCAN, whole hole": 532.53, "r²SCAN, half a hole": 532.55, "LAK, whole hole": 532.52}, "mean_energy_eV": {"r²SCAN, whole hole": 538.73, "r²SCAN, half a hole": 539.16, "LAK, whole hole": 538.74}}, {"O": "atom 112", "neighbours_(and_how_many_O_each_metal_has)": "Ga at 1.81 Å (4 O), In at 2.11 Å (5 O), In at 2.16 Å (6 O)", "initial-state_shift_in_r²SCAN_eV": -0.13, "cross-section_in_Mb_at_every_0.5_eV_from_528_eV": {"r²SCAN, whole hole": "0.00 0.00 0.00 0.00 0.00 0.01 0.04 0.12 0.26 0.42 0.63 0.90 1.01 0.95 0.82 0.70 0.68 0.73 0.83 0.91 0.81 0.68 0.76 0.81 0.69 0.58 0.52 0.45 0.36 0.31 0.32 0.34 0.32 0.28 0.25 0.23 0.24 0.26 0.29 0.31 0.33"}, "peaks_in_eV_(and_Mb)": {"r²SCAN, whole hole": "534.0 (1.01), 537.5 (0.91), 539.4 (0.81), 543.5 (0.34)", "r²SCAN, half a hole": "534.5 (0.94), 537.4 (1.09), 539.2 (1.03)", "LAK, whole hole": "534.0 (0.97), 537.5 (0.87), 539.4 (0.80)"}, "edge_eV": {"r²SCAN, whole hole": 531.98, "r²SCAN, half a hole": 532.03, "LAK, whole hole": 531.95}, "mean_energy_eV": {"r²SCAN, whole hole": 538.32, "r²SCAN, half a hole": 538.67, "LAK, whole hole": 538.32}}], "mean_spectrum_of_those_atoms": {"cross-section_in_Mb_at_every_0.5_eV_from_528_eV": {"r²SCAN, whole hole": "0.00 0.00 0.00 0.00 0.00 0.01 0.05 0.12 0.24 0.44 0.66 0.84 0.94 0.89 0.80 0.78 0.79 0.79 0.77 0.76 0.78 0.78 0.76 0.72 0.65 0.59 0.55 0.50 0.44 0.39 0.36 0.36 0.35 0.33 0.31 0.31 0.31 0.32 0.32 0.33 0.33", "r²SCAN, half a hole": "0.00 0.00 0.00 0.00 0.01 0.03 0.08 0.15 0.25 0.41 0.60 0.78 0.88 0.88 0.83 0.82 0.86 0.89 0.88 0.89 0.93 0.95 0.96 0.91 0.86 0.82 0.76 0.67 0.58 0.51 0.47 0.45 0.42 0.40 0.38 0.37 0.38 0.37 0.37 0.37 0.38", "LAK, whole hole": "0.00 0.00 0.00 0.00 0.00 0.02 0.05 0.13 0.25 0.44 0.66 0.83 0.91 0.86 0.79 0.77 0.77 0.76 0.73 0.73 0.75 0.75 0.73 0.69 0.63 0.57 0.53 0.49 0.44 0.38 0.36 0.36 0.34 0.32 0.31 0.30 0.31 0.32 0.32 0.32 0.33"}, "peaks_in_eV_(and_Mb)": {"r²SCAN, whole hole": "534.0 (0.94)", "r²SCAN, half a hole": "534.2 (0.89), 538.8 (0.96)", "LAK, whole hole": "534.0 (0.91), 538.2 (0.75)"}, "edge_eV": {"r²SCAN, whole hole": 532.02, "r²SCAN, half a hole": 531.99, "LAK, whole hole": 532.0}, "mean_energy_eV": {"r²SCAN, whole hole": 538.55, "r²SCAN, half a hole": 538.87, "LAK, whole hole": 538.54}}, "run_times": ["r²SCAN ground state, with core levels and field gradients, in VASP (174 atoms): 928 s on 16 vCPUs (AMD EPYC).", "r²SCAN single point with a core hole, and its absorption at that density, in VASP, 8 runs (174 atoms): 1,689 to 3,599 s each on 16 vCPUs (AMD EPYC, Intel Xeon).", "r²SCAN single point with half a core hole, and its absorption at that density, in VASP, 8 runs (174 atoms): 1,660 to 2,338 s each on 16 vCPUs (AMD EPYC, Intel Xeon).", "LAK single point with a core hole, and its absorption at that density, in VASP, 8 runs (174 atoms): 1,103 to 2,523 s each on 16 vCPUs (AMD EPYC, Intel Xeon).", "LAK ground state, with core levels and field gradients, in VASP (174 atoms): 927 s on 16 vCPUs (AMD EPYC)."]}